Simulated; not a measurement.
{"formula": "CrSeCl", "space_group": "P3m1", "property": "orbital make-up of the electronic states", "method": {"name": "r²SCAN+rVV10, with Löwdin's projections of the states", "program": "our DFT code", "known_error": "In our tests on 61 crystals, our DFT code and VASP agreed within 0.05 eV on a centre and 1 point on a share nine times in ten, but another choice of orbitals often changes a share by 10 to 60% of itself, and typically moves a centre by 0.1 eV, or by 0.3 for an early metal's d and 0.7 for a metal's p."}, "notes": ["Our DFT code projects the states on free atoms' orbitals, made orthogonal by Löwdin's method, and our own script averages over energy, so counts and shares are approximate.", "A shell's centre is the mean energy of the middle 80% of its filled states, over all its element's atoms, and its marks are the means around their 10% and 90% points. Its count includes its share of the bonds, so a formally empty shell has one too.", "Energies are from the valence-band top, and states are counted down to −17 eV. A shell may have gaps between its marks, so its centre is a mean and needn't be a level. Weight in a distant band can pull a mark far out, and the centre too.", "The shares of the highest filled and the lowest empty state are means over any states that are degenerate with them. Those within 0.3 eV can differ, since a flatter band nearby can outweigh that state.", "The rest of the states lies in shells that aren't named, such as most elements' outer s, or in no orbital, as between the atoms. Most metals' empty p shells aren't projected on, so their neighbours' counts and shares take in part of that weight.", "These states are calculated without spin–orbit coupling, which would split Se 4p.", "The remaining notes are on the crystal's structure and ground state.", "Without a U, the gap in r²SCAN+rVV10 of a compound with moments on an open d shell can be several times too narrow.", "r²SCAN+rVV10 can choose the wrong magnetic order, or give one to a crystal that really has none."], "structure": {"cell": {"a": 3.522, "c": 5.989}, "sites": [["Cr", "1a", 0, 0, 0], ["Se", "1b", "1/3", "2/3", 0.2305], ["Cl", "1c", "2/3", "1/3", 0.7604]], "relaxed_in": "r²SCAN+rVV10", "starting_structure": "a calculated one from the Alexandria database"}, "values": {"filled_shells": {"Cr 3d": {"electrons_per_atom": 4.7, "centre_eV": -1.64, "lower_mark_eV": -4.8, "upper_mark_eV": -0.4}, "Se 4p": {"electrons_per_atom": 4.5, "centre_eV": -1.9, "lower_mark_eV": -4.1, "upper_mark_eV": -0.5}, "Cl 3p": {"electrons_per_atom": 5.4, "centre_eV": -3.95, "lower_mark_eV": -5.1, "upper_mark_eV": -1.8}}, "shares_within_0.3_eV_of_the_valence_band_top_percent": {"Cr 3d": 49, "Se 4p": 34, "Cl 3p": 13, "the rest": 3}, "shares_within_0.3_eV_of_the_conduction_band_bottom_percent": {"Cr 3d": 58, "Se 4p": 28, "Cl 3p": 7, "the rest": 7}, "shares_of_the_highest_filled_state_percent": {"Cr 3d": 47, "Se 4p": 35, "Cl 3p": 15, "the rest": 3}, "shares_of_the_lowest_empty_state_percent": {"Cr 3d": 61, "Se 4p": 27, "Cl 3p": 7, "the rest": 6}, "other_spins_edge_below_the_valence_band_top_eV": 0.09, "other_spins_edge_above_the_conduction_band_bottom_eV": 0.56, "top_and_bottom_have_opposite_spins": false}, "ground_state": {"method": "r²SCAN+rVV10", "program": "our DFT code", "energy_above_hull_meV_per_atom": 0, "magnetic_order": "ferromagnetic"}, "notes_on_the_results": {"notes": ["The remaining notes are on the crystal's structure and ground state.", "The crystal's relaxation began in space group Cm with 3 atoms in the primitive cell, and ended within 0.03 Å of the higher symmetry of space group P3m1."]}, "run_times": {"this_property": ["Our DFT code, r²SCAN+rVV10 single point with density of states (3 atoms, 320 k-points, 3,240-point k-mesh for the density of states, spin-polarised): 24 s on 16 vCPUs (Intel Xeon)."]}}